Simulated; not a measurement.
{"step": "Ta(N(CH3)2)2(NH)* → Ta(N(CH3)2)2N* + H*", "face": "ε-TaN(10-11)", "about": "Part of a network of reactions for the thermal atomic layer deposition of TaN on itself. The slab was cut from the crystal at rev-vdW-DF2's lattice (a = 5.210, c = 2.913 Å), and is 9.2 Å thick, with its lowest 58% of atoms held and N outermost. In rev-vdW-DF2 it had the lowest surface energy of 12 endings with the film's own formula, of 4 low-index faces that aren't polar, each in its smallest cell. In rev-vdW-DF2's tests of this slab with Cl, CO and an adatom, a finer k-mesh than the energies' moved an energy of adsorption by up to 0.02 eV (0.7%), a wider cell (where the site was the same) by 0.006 eV (0.3%), and more held layers by 0.03 eV (1.1%), where the percentages are of those energies' mean size. Vibrations are taken on a rigid slab, so by the reduced mass the stretch of a bond to one of its N, other than H's, can be a quarter or more too low. The film is taken to be this form of the crystal, though it may grow in another, or be amorphous.", "method": "Plane-wave PAW DFT in our DFT code. rev-vdW-DF2 made the structures and vibrations, from starts that learned potentials proposed, and r²SCAN+rVV10, optB88-vdW and RPBE are single points on those structures. optB88-vdW is close kin to rev-vdW-DF2, so their agreement shows little, and RPBE has no dispersion, so it binds large fragments too weakly. A star marks what is adsorbed. Each fragment is alone in its cell on a clean face, where a film that grows is crowded and rough. Energies are electronic, with no zero-point energy unless they say so. The slab is Ta48N48, with its lowest 56 atoms held, in a cell of 1.12 nm² by 27.5 Å, with a dipole correction. Its k-mesh is 2×2 shifted for structures and 3×3 shifted for energies, which are extrapolated from a Gaussian smearing of 0.2 eV. Each energy had a search for lower electronic states. rev-vdW-DF2's also tested for a magnet, and the other methods have spin only where it found one. Wavenumbers are with the slab held still, so by the reduced mass the stretch of a bond to one of its atoms is too low, by up to about half where that atom is much the lighter. Reactants and products are each at their lowest found, and apart, from runs that aren't among those timed here. Atoms count as bonded within 1.22 times the sum of their covalent radii plus 0.1 Å, and hollows of different stacking aren't told apart.", "search": "The learned potential PET-MAD began 18 scans and 40 guesses with the bonds half made, and refined the lowest, which it also tried at 24 other places. Another learned potential climbed from 32 copies of the lowest tops. DFT tried 4 of the lowest paths, and a lower one may exist. Moves between sites and conformers are taken to be faster than the step. One calculator jumped between all these structures, which is the likely cause of any warning on its trajectory's energy.", "known_errors": ["Against 15 barriers of small molecules on Ru, Rh, Ir and NiAl, derived from measurements (three are those of functionals that match molecular beams, one of them RPBE), the mean absolute error was 0.41 eV (46% of the mean size) in rev-vdW-DF2, 0.50 (55%) in r²SCAN+rVV10, 0.35 (39%) in optB88-vdW and 0.16 (18%) in RPBE. On average rev-vdW-DF2 put the 7 from the gas 0.56 eV (77%) too low, the 5 splittings on the surface 0.29 eV (31%) too low and the 3 recombinations 0.28 eV (22%) too high. In rev-vdW-DF2, 29 differences between them of over 0.2 eV (0.87 on average) were 58% off, and 86% had the right sign. So rev-vdW-DF2 missed our pass mark (0.2 eV and 25%, with differences under 50% off and 85% right in sign). RPBE met it. Trends between faces are barely tested. No measured case had a halogen, a precursor or a large ligand, or was on Mo or a silicide.", "In all 26 whole reactions that were checked against tabulated enthalpies (of metal halides, carbonyls and RuO₄), all four methods put the way from the gaseous precursor to the film too far uphill, by a mean 1.6 to 1.9 eV a molecule (47% to 57% of the mean size). Their spread doesn't show this error, and how it's shared among the steps is unknown.", "A random 162 steps were searched again on PET-MAD alone, about three times as hard and from another seed. In rev-vdW-DF2 its top was over 0.1 eV lower (about 14% of a typical barrier) in 24, and that much higher in 11. Only 10 of the lower ones were converged saddles that lead to the products, and those were at most 0.5 eV lower.", "As a test of the program alone, VASP made r²SCAN+rVV10 single points on the same structures for 1099 steps of smaller fragments without spin. Its barriers differed from our DFT code's by a mean 0.004 eV (0.6% of their mean size), and by at most 0.03."], "outcome": "The top is a saddle that was converged on DFT's forces, with a negative curvature along its mode. DFT relaxations from its two sides gave the structures before and after it. Those could stop at 0.05 eV/Å, so either may be a shelf and no true minimum.", "top_above_the_reactants_eV": {"rev-vdW-DF2": 0.88, "r²SCAN+rVV10": 0.94, "optB88-vdW": 0.93, "RPBE": 0.91, "range": "0.06 eV, 7% of their mean size (0.06 eV without RPBE)"}, "reaction_energy_eV": {"rev-vdW-DF2": -0.82, "r²SCAN+rVV10": -0.86, "optB88-vdW": -0.86, "RPBE": -0.79, "range": "0.07 eV, 8% of their mean size (0.04 eV without RPBE)", "signs": "agree"}, "rates": {"about": "By transition-state theory, at kT/h over the highest in free energy of the top and the two sides, with no tunnelling, diffusion or count of equivalent paths. Where two fragments meet, a constant is per site, and is to be multiplied by both coverages. The adsorbate's atoms vibrate harmonically on a rigid slab, with imaginary modes and those under 50 cm⁻¹ raised to that, which understates the entropy of what is loosely bound.", "°C": [200, 300, 400], "forward": {"rev-vdW-DF2_zero_point_change_to_the_top_eV": -0.11, "rev-vdW-DF2_prefactor_over_the_top_at_300_°C_per_s": "5.6e+12", "log10_rate_constant_per_s": {"rev-vdW-DF2": [4.6, 6.0, 7.1], "r²SCAN+rVV10": [4.0, 5.5, 6.6], "optB88-vdW": [4.0, 5.6, 6.7], "RPBE": [4.2, 5.8, 6.8], "range": [0.6, 0.5, 0.5], "range_without_RPBE": [0.6, 0.5, 0.5]}}, "backward": {"rev-vdW-DF2_zero_point_change_to_the_top_eV": -0.05, "rev-vdW-DF2_prefactor_over_the_top_at_300_°C_per_s": "9.3e+12", "log10_rate_constant_per_s": {"rev-vdW-DF2": [-4.7, -1.6, 0.6], "r²SCAN+rVV10": [-5.7, -2.4, -0.1], "optB88-vdW": [-5.6, -2.3, 0.0], "RPBE": [-4.7, -1.6, 0.6], "range": [1.0, 0.8, 0.7], "range_without_RPBE": [1.0, 0.8, 0.7]}}}, "in_rev-vdW-DF2": {"apart": {"Ta(N(CH3)2)2(NH)*": "Ta to 1 N and 4 Ta; N to 1 Ta; N to 2 Ta", "Ta(N(CH3)2)2N*": "Ta to 1 N and 4 Ta; N to 1 Ta; N to 2 Ta", "H*": "H to 2 Ta"}, "along_the_path": {"before": {"eV_against_the_top_on_the_structures_mesh": -0.88, "parting_N20–H21_Å": 1.03, "bonded": "Ta to 1 N and 4 Ta; N to 1 Ta; N to 2 Ta"}, "top": {"eV_against_the_top_on_the_structures_mesh": 0.0, "parting_N20–H21_Å": 1.35, "bonded": "Ta to 1 N and 4 Ta; N to 1 Ta; N to 2 Ta; H to 1 Ta"}, "after": {"eV_against_the_top_on_the_structures_mesh": -0.88, "parting_N20–H21_Å": 2.59, "bonded": "Ta to 1 N and 4 Ta; N to 1 Ta; N to 2 Ta; H to 1 N"}}, "at_the_top": {"bonds_to_the_slab_Å": {"Ta1–N(s)": [2.29], "Ta1–Ta(s)": [2.78, 3.02, 3.18, 3.22], "N6–Ta(s)": [2.23], "N20–Ta(s)": [2.19, 2.32], "H21–Ta(s)": [2.14]}, "own_bonds_Å": {"Ta1–N6": 2.18, "C2–N6": 1.48, "N6–C7": 1.48, "Ta1–N15": 1.99, "C11–N15": 1.47, "N15–C16": 1.45, "Ta1–N20": 1.95, "N20–H21": 1.35}, "bader_charge_e": -0.35, "bader_charges_e": {"Ta1": 1.75, "C2": 0.3, "N6": -1.2, "C7": 0.28, "C11": 0.32, "N15": -1.14, "C16": 0.33, "N20": -1.5}, "work_function_eV": {"clean": 4.28, "with_it": 3.41}, "d_band_centre_of_the_bonded_atoms_when_clean_eV": 0.9, "largest_move_of_a_slab_atom_Å": 0.22, "wavenumbers_cm-1": "1590i 59 66 77 94 101 114 143 155 171 191 216 228 244 257 273 284 301 336 352 426 429 486 535 696 891 940 1015 1037 1058 1060 1073 1090 1114 1127 1128 1198 1238 1375 1381 1384 1408 1412 1415 1421 1425 1431 1435 1439 1442 1454 2856 2884 2887 2892 2910 2936 2941 2953 2985 2992 3004 3026", "structure_Å": "Ta1 0.00 0.00 1.29; C2 -2.10 -2.06 2.23; H3 -2.80 -1.48 1.60; H4 -2.48 -3.10 2.25; H5 -2.11 -1.65 3.25; N6 -0.73 -2.02 1.68; C7 0.15 -2.78 2.59; H8 1.18 -2.78 2.23; H9 0.12 -2.34 3.61; H10 -0.20 -3.83 2.66; C11 1.06 1.85 3.36; H12 -0.01 2.10 3.29; H13 1.64 2.74 3.03; H14 1.30 1.66 4.42; N15 1.39 0.68 2.54; C16 2.80 0.34 2.64; H17 3.43 1.20 2.35; H18 3.06 0.07 3.68; H19 3.03 -0.51 1.99; N20 -1.41 1.28 0.88; H21 -2.76 1.42 0.78; Ta(s) 1.03 0.14 -1.29; Ta(s) -2.39 0.11 -0.87; Ta(s) -0.31 -2.44 -0.47; Ta(s) -0.34 2.63 -0.46; N(s) 1.40 -1.38 0.12"}}, "run_times": ["a search for a fragment's poses with the learned potential PET-MAD (117 atoms): 895 s on 16 vCPUs (AMD EPYC).", "a search for a step's saddles with the learned potential PET-MAD (117 atoms): 835 s on 16 vCPUs (AMD EPYC).", "rev-vdW-DF2 search for a saddle and its ends in our DFT code, with the learned potential PET-MAD choosing the steps, 2 runs (117 atoms): 885 to 1,745 s each on 16 vCPUs (AMD EPYC).", "rev-vdW-DF2 relaxation of a slab in our DFT code (96 atoms): 72 s on 16 vCPUs (AMD EPYC).", "rev-vdW-DF2 single point on a slab in our DFT code, with a search for lower electronic states, 3 runs (96 to 117 atoms): 88 to 877 s each on 16 vCPUs (AMD EPYC, Intel Xeon).", "r²SCAN+rVV10 single point on a slab in our DFT code, with a search for lower electronic states, 2 runs (96 to 117 atoms): 280 to 672 s each on 16 vCPUs (AMD EPYC, Intel Xeon).", "optB88-vdW single point on a slab in our DFT code, with a search for lower electronic states, 2 runs (96 to 117 atoms): 127 to 432 s each on 16 vCPUs (Intel Xeon).", "RPBE single point on a slab in our DFT code, with a search for lower electronic states, 2 runs (96 to 117 atoms): 103 to 155 s each on 16 vCPUs (Intel Xeon).", "searches for saddles and their ends with a learned potential, and not DFT (117 atoms): 25 s on one shared H100.", "rev-vdW-DF2 force constants of an adsorbate by finite differences in our DFT code, 4 runs (117 atoms): 1,229 to 2,667 s each on 16 vCPUs (AMD EPYC, Intel Xeon)."]}